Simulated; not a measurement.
{"formula": "K2Mn2(P2O7)F2", "space_group": "Pbcn", "property": "effective masses", "method": {"name": "r²SCAN+U without spin–orbit coupling or phonons, as the bare bands' conductivity masses, averaged over each edge's carriers at 300 K", "program": "The DFT code and BoltzTraP2 26.3.1"}, "notes": ["A carrier's mass is the harmonic mean over directions.", "The distance to the next band is the least at one k-point, among the states within 0.1 eV of the edge.", "The moments are held in their order, which a real crystal may have lost at 300 K. Another order, even of nearly the same energy, can halve or double a heavy mass.", "Values are capped at 50 mₑ. A heavier mass is only rough, and the interpolation's noise can make it far too light.", "These masses can depend strongly on the U, and with the same U two codes differed by a quarter in one of our tests. Real carriers in such a crystal may hop as small polarons, which are left out.", "Coordinates of k are in the reciprocal axes of the conventional cell.", "The remaining notes are on the crystal's structure and ground state.", "In our tests on oxides of divalent Mn or Ni, the gap in r²SCAN with a U was mostly too narrow, by up to 1.8 eV.", "r²SCAN+U can choose the wrong magnetic order, or give one to a crystal that really has none."], "caution": "Some of these results are doubtful; see the notes after them.", "values": {"electron_mass_mₑ": 0.52, "electron_masses_by_direction_mₑ": {"along a": 0.52, "along c": 0.52, "along b": 0.53}, "electron_density_of_states_mass_mₑ": 0.52, "effective_density_of_conduction_states_at_300_K_per_cm3": 9.3e+18, "conduction_bottom_at": "Γ", "distance_to_the_next_conduction_band_of_its_spin_eV": 0.93, "hole_mass_mₑ": 12, "hole_masses_by_direction_mₑ": {"along c": 4.2, "along a": "over 50", "along b": "over 50"}, "hole_density_of_states_mass_mₑ": 9.9, "effective_density_of_valence_states_at_300_K_per_cm3": 7.8e+20, "valence_top_at": "zone-boundary point k = (0.5, 0, 0)", "distance_to_the_next_valence_band_of_its_spin_eV": 0.0}, "structure": {"cell": {"a": 6.903, "b": 11.308, "c": 10.636}, "sites": [["K", "8d", -0.0022, 0.3257, 0.0632], ["Mn", "4a", 0, 0, 0], ["Mn", "4c", 0, 0.8339, 0.25], ["P", "8d", 0.2156, 0.4219, 0.7499], ["O", "4c", 0, 0.5184, 0.25], ["O", "8d", 0.1738, 0.014, 0.8272], ["O", "8d", 0.1996, 0.3024, 0.8144], ["O", "8d", 0.2224, 0.0871, 0.1137], ["F", "8d", 0.1221, 0.1551, 0.5721]], "relaxed_in": "r²SCAN+U (U = 1.7 eV on Mn)", "starting_structure": "a measured one from the Crystallography Open Database"}, "ground_state": {"method": "r²SCAN+U", "program": "dft", "energy_above_hull_meV_per_atom": 0, "magnetic_order": "antiferromagnetic", "kind_of_order_is_decided_in_this_method": false}, "notes_on_the_results": {"notes": ["Holes, whose edge lies at the zone-boundary point k = (0.5, 0, 0): 4.15 mₑ along c, 62 along a and 480 along b, with a harmonic mean of 11.6. Their density-of-states mass, with all bands and valleys, is 9.87 mₑ. At the edge's own wavevector, the next band of its spin lies 0.20 eV lower. Among the states within 0.1 eV of the edge, that vertical distance falls to zero.", "The remaining notes are on the crystal's structure and ground state.", "The magnetic order is undecided, since the lowest states are too close to rank with confidence."], "on_the_method": {"known_error": "We have no test on magnets or on bands as narrow as its holes', whose masses depend strongly on the functional and the U, and whose real carriers often hop as small polarons."}}, "run_times": {"this_property": ["r²SCAN+U single point with band energies, 7 runs (60 atoms, 54 k-points, spin-polarised): from 74 s (bands at 22 k-points) to 6.9 min (bands at 256 k-points) on 16 vCPUs (AMD EPYC), summing to 32 min.", "BoltzTraP2, band interpolation and Boltzmann transport (60 atoms, 14 bands, 404 irreducible k-points): 4 s on 4 vCPUs (AMD EPYC).", "Together these used 8.4 vCPU-hours."]}}